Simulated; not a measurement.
{"formula": "Pd2Si", "space_group": "P-62m", "property": "dilute substitutional solute", "of": {"solute": "B", "on_the_site_of": "Si"}, "method": {"name": "r²SCAN supercell, relaxed in a fixed cell and corrected for its strain", "program": "dft", "known_error": "In pure non-magnetic metals, plain r²SCAN missed 22 measured heats of solution by 0.13 eV on average and up to 0.5, 32 changes of volume by 0.6 Å³ and up to 3.8, with transition metals' the worst, and 18 bindings with a vacancy by 0.07 eV and up to 0.2, and all three heats at saturation were 0.3 to 0.7 eV too high; no compound was checked."}, "notes": ["One atom of B took the place of one of Si in a supercell of 54 atoms that repeats every 9.5 Å, and the atoms were relaxed in the fixed cell. Each of two unlike sites was calculated.", "An element's sites are numbered in the order in which the structure lists them."], "caution": "Some of these results are doubtful; see the notes after them.", "values": {"replaces": "Si", "site": ["Si", "1a", 0, 0, 0], "heat_of_solution_from_its_element_eV": 0.5, "chemical_potential_of_the_replaced_atom_for_that_heat_from_its_element_eV": -1.28, "heat_of_solution_at_saturation_eV": 0.57, "change_of_volume_Å3_per_solute_atom": -7.6}, "structure": {"cell": {"a": 6.463, "c": 3.51}, "sites": [["Pd", "3f", 0.3937, 0, 0], ["Pd", "3g", 0.7355, 0, 0.5], ["Si", "1a", 0, 0, 0], ["Si", "2d", "1/3", "2/3", 0.5]], "relaxed_in": "r²SCAN", "starting_structure": "a measured one from the Crystallography Open Database"}, "ground_state": {"method": "r²SCAN", "program": "dft", "energy_above_hull_meV_per_atom": 0, "magnetic_order": "none"}, "notes_on_the_results": {"notes": ["Its heat of solution on Si1 is 0.50 eV, counted from α-rhombohedral B (space group R-3m). That is for the growth of the host that favours the solute most, with a chemical potential, counted from the element at 0 K, of −1.28 eV for Si, in equilibrium with solid Pd₃Si from the Materials Project. The heat would be 0.59 eV on Si2. At saturation the heat on Si1 is 0.57 eV, with chemical potentials, counted from the elements at 0 K, of −0.07 eV for B and −1.28 eV for Si, in equilibrium with solid Pd₂B from the Materials Project. The higher the heat at saturation, the less dissolves there. The other elements' sites weren't calculated, and may be cheaper.", "With the B on Si1, relaxing moves the nearest atoms: 9 Pd by between 0.14 Å inwards and 0.06 Å outwards. The B stays on the site, and as nearest neighbours has 9 Pd at 2.31 to 2.60 Å. By the cell's stress and the host's bulk modulus, each atom of B would shrink the crystal by 7.6 Å³, or 54% of a mean atom's volume. For the fixed cell's strain, 0.03 eV has been taken off its energy there. This state has no moments, and no run started with one on the solute.", "On Si2 the B would change the volume by −3.7 Å³, ends 0.68 Å off the site, and has 6 Pd at 2.23 to 2.27 Å.", "No site between the atoms was calculated, and B usually prefers one in a metal. Each cell was relaxed again after the B had been pushed 0.3 Å off its place, so that no symmetry could hold it. That gained no more than 0.02 eV. A lower form may still have been missed. Zero-point motion and the entropy of vibrations are left out."]}, "run_times": {"this_property": ["Choice of a supercell: 2 s on 16 vCPUs (AMD EPYC).", "r²SCAN single point, 3 runs (9 atoms, 1,458 k-points): 24 to 33 s each on 4 vCPUs, summing to 87 s.", "r²SCAN single point, 4 runs (54 atoms): from 50 s (3×3×3 k-mesh, spin-polarised) to 3.2 min (243 k-points) on 16 vCPUs (AMD EPYC), summing to 7.2 min.", "r²SCAN relaxation in a fixed cell, 6 runs (54 atoms, 3×3×3 k-mesh): from 37 s to 89 s (both of those: 5 steps) on 16 vCPUs (AMD EPYC), summing to 5.8 min.", "Together these used 3.6 vCPU-hours.", "Its runs, timed or not, include those on the perfect crystal, but not any shared ones behind its elements' energies and its competing phases."]}}